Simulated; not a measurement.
{"material": "amorphous Ge₀.₉Mg₀.₁O₁.₉ on GaN", "family": "amorphous insulators on GaN and silicon carbide", "design": {"channel": "GaN", "host": "Ge", "guest": "Mg", "share": 0.1, "nitrogen": 0}, "what": "band alignment of amorphous Ge₀.₉Mg₀.₁O₁.₉ on GaN(0001)", "method": "The line-up is the mean of 10 stacks in r²SCAN, and the insulator's edges are the median of 6 vibrating cells in dielectric-dependent PBE0. All were quenched with the learned potential PET-MAD. The channel's edges are HSE06's, with spin–orbit coupling. The code is our DFT code, but for the channel's lattice and spin–orbit shift and the permittivity, which are VASP's. The interfaces are abrupt, with no interlayer. A stack has a gap if r²SCAN gives it over 0.3 eV at its one k-point. The others are averaged in, and the barriers are unsound if they are the majority. The optical permittivity is from r²SCAN in VASP.", "check_against_measurements": {"summary": "Barriers for holes were compared with 18 photoemission values from three groups, mostly of simple oxides on GaN. A change of insulator within one group's values was 0.63 eV off, against 1.03 eV for predicting no change, but among the metal oxides alone it was hardly better than predicting no change. Barriers for electrons failed the same check (1.6 eV off, no better than no change), and oxynitrides, the interface's own dipole and the other properties are unchecked.", "properties": {"barrier for holes": {"bar": "missed, with an error in a change of 0.63 eV, where 0.5 was allowed and predicting no change gives 1.03", "least_change_taken_as_resolved": "0.65 eV"}}, "failed": {"barrier for electrons": "an error in a change of 1.63 eV, against a bar of 0.50 and 1.60 for predicting no change"}}, "known_limit": "Against 12 measured cases on GaN and SiC, ten of this method's conduction edges were within about 0.8 eV, as often high as low. MgO's was about 3 eV too low, and that of an oxide of Al and Ti 1.5 eV too high. So a change in the barrier for electrons between insulators was no better than predicting none.", "caveats": ["By our own rule, a cell is partly crystallised if its cations' strongest Bragg peak is over half a perfect crystal's. Glassy ones have 0.15 to 0.4 of it, and some lie between.", "The hybrid's gaps of these glasses can miss those of real films by about 2 eV either way. Silica's is 9.9 eV against a measured 8.9 (Afanas'ev and Stesmans, 2000), and MgO's barriers on GaN are 2.3 eV for holes and 0.1 for electrons, against a measured 1.2 and 2.8 (Supardan and colleagues, 2019)."], "percent_of_stacks_with_a_gap": 90.0, "channel_gap_ev": 3.154, "values": {"electron_barrier_ev": 0.862, "hole_barrier_ev": 2.263, "insulator_gap_ev": 6.279, "density_g_cm3": 3.625, "optical_permittivity": 2.643}, "standard_errors_of_sampling": {"electron_barrier_ev": 0.105, "hole_barrier_ev": 0.14, "insulator_gap_ev": 0.172, "density_g_cm3": 0.044, "optical_permittivity": 0.023}, "partly_crystallised_but_counted_with_the_rest": {"stacks": "0 of 10", "cells_of_the_glass": "0 of 6"}, "definitions": "The barrier for holes is the channel's valence edge less the insulator's, and that for electrons is the insulator's conduction edge less the channel's. By our own rule, the glass's valence edge passes over one filled level for every 20 anions, which in oxides usually puts it 0.2 to 0.7 eV under the highest, and with nitrogen can put it further. Its conduction edge passes over up to as many empty levels that are spread over fewer than ten atoms.", "run_times": ["r²SCAN and HSE06 on the channel's crystal in our DFT code (4 atoms): 11 s on 16 vCPUs (Intel Xeon).", "melt, quench and vibrations of the glass with PET-MAD, 6 runs (116 atoms): 2,576 to 3,053 s each on 4 vCPUs (AMD EPYC).", "r²SCAN relaxation of the glass in our DFT code, 6 runs (116 atoms): 198 to 528 s each on 16 vCPUs (AMD EPYC, Intel Xeon).", "levels of the glass in our DFT code, once with HSE06 and twice with dielectric-dependent PBE0, 6 runs (116 atoms): 455 to 645 s each on 16 vCPUs (AMD EPYC).", "melt and quench of the insulator on the channel with PET-MAD, 10 runs (296 atoms): 809 to 2,228 s each on 16 vCPUs (AMD EPYC, Intel Xeon).", "r²SCAN relaxation of the stack in our DFT code, 10 runs (386 atoms): 384 to 1,216 s each on 16 vCPUs (Intel Xeon)."]}